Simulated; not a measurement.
{"formula": "Cs3La2CeS6", "space_group": "C2/m", "property": "magnetic ground state among collinear orders", "method": {"name": "r²SCAN+rVV10", "program": "dft", "known_error": "On compounds of Ce, Yb and the actinides in our tests, it told rightly whether a magnet has a net moment or is an antiferromagnet in 29 of 41, and gave moments to 30 of 43 that have no magnetic order. Its competing phases and elements may have used any of our builds. Put on one zero, their energies agreed within 0.13 meV per atom in nine of ten, but about one magnetic run in fifty ended in another state."}, "notes": ["The moments are spins alone, and a site's is that within a sphere whose radius is about 0.4 of its atom's shortest bond.", "r²SCAN leaves the 4f electron of trivalent Ce at the Fermi level, which can make an insulator a metal. A partly filled 4f shell has several states in r²SCAN, and a calculation can end in one that is up to 0.1 eV per atom above the lowest.", "Beside the open 4f shell of trivalent Ce, Eu or Yb, the gap in r²SCAN+rVV10 usually opens at the 4f levels, and was 4 to 8 times too narrow in our tests on five oxides.", "The moment on Ce is the spin alone, without the orbital moment, which opposes the spin and is usually larger."], "caution": "Some of these results are doubtful; see the notes after them.", "structure": {"cell": {"a": 7.435, "b": 12.878, "c": 8.402, "beta": 107.16}, "sites": [["Cs", "2a", 0, 0, 0], ["Cs", "4g", 0, 0.3331, 0], ["La", "4h", 0, 0.1666, 0.5], ["Ce", "2d", 0, 0.5, 0.5], ["S", "4i", 0.2325, 0, 0.6889], ["S", "8j", 0.2281, 0.3348, 0.6886]], "relaxed_in": "r²SCAN+rVV10", "starting_structure": "a calculated one from the Alexandria database"}, "values": {"magnetic_order": "ferromagnetic", "kind_of_order_is_decided_in_this_method": false, "net_moment_μB_per_formula_unit": 1.0, "magnetisation_T": 0.03, "site_moments_μB": {"Ce": 1.0}, "list_of_orders": [{"order": "spins opposed in none of the Ce–Ce pairs at 7.43 Å and all at 8.40 Å", "energy_meV_per_magnetic_atom": 0.0}, {"order": "parallel spins", "energy_meV_per_magnetic_atom": 0}, {"order": "spins opposed in 2/3 of the Ce–Ce pairs at 7.43 Å and none at 8.40 Å", "energy_meV_per_magnetic_atom": 0.2}, {"order": "spins opposed in 2/3 of the Ce–Ce pairs at 7.43 Å and all at 8.40 Å", "energy_meV_per_magnetic_atom": 0.2}]}, "ground_state": {"method": "r²SCAN+rVV10", "program": "dft", "energy_above_hull_meV_per_atom": 2}, "notes_on_the_results": {"notes": ["By their coarse meshes of k-points, the list's energies can be several meV off.", "The magnetic order is undecided, since the lowest states are too close to rank with confidence. One of them has opposed spins and no net moment, and the values are for another. The spins lie 7.4 Å or more apart and hardly couple, so they would be paramagnetic at all but the lowest temperatures.", "This is the lowest state found from seven collinear starts. The list's distances and energies, per Ce, are from rougher runs with fewer k-points, on the structure relaxed from parallel spins. With the full k-points, and relaxed only where that promised a gain, the best other state lies within 0.1 meV per Ce of it. The list leaves out the state without moments, which lies at +657."]}}